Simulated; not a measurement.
{"formula": "Ho2CoGe2", "space_group": "C2/m", "property": "plasma frequency and Fermi velocity", "method": {"name": "r²SCAN", "program": "Our DFT code and BoltzTraP2 26.3.1", "known_error": "In our tests on 28 metals, its plasma frequencies missed the measured ones by 13% in the median and were mostly too high, most of all in the magnets Fe and FeSn, at 1.7 and 2.6 times the measured."}, "notes": ["BoltzTraP2 interpolated the bands from 3128 irreducible k-points. The sums over the Fermi surface are at 300 K, without spin–orbit coupling. The plasma frequency is Drude's, unscreened. All electrons are taken to have one mean free path λ, which isn't calculated. Correlations that make electrons heavier are left out.", "These are the figures of the magnetic order that is given, and can change much with that order.", "The remaining notes are on the crystal's structure and ground state.", "Ho is calculated as trivalent, with its 4f electrons held in the core, so their moment and levels are left out. Its PAW file is pslibrary's, regenerated with an added f projector that was set by agreement with VASP.", "r²SCAN puts the magnetic metals Cr, Fe and Co too low in energy beside many of their compounds, so one that has been made can seem unstable, most of all where that element is among its competing phases.", "r²SCAN can give a metal moments that are too large, or that the real one lacks, and can choose the wrong order."], "caution": "The crystal's structure or ground state is in some doubt; see the notes after the results.", "structure": {"cell": {"a": 10.379, "b": 4.201, "c": 10.105, "beta": 118.6}, "sites": [["Ho", "4i", 0.0059, 0, 0.3329], ["Ho", "4i", 0.1849, 0, 0.1067], ["Co", "4i", 0.2726, 0, 0.6313], ["Ge", "4i", 0.3472, 0, 0.4306], ["Ge", "4i", 0.4867, 0, 0.1262]], "relaxed_in": "r²SCAN", "starting_structure": "a calculated one from the Materials Project"}, "values": {"plasma_frequency_eV": 1.63, "rms_fermi_velocity_1e5_m_per_s": 1.85, "resistivity_times_mean_free_path_1e-16_ohm_m2": 38.6, "lowest_plasma_frequency_eV": 1.21, "highest_plasma_frequency_eV": 1.85, "resistivity_times_mean_free_path_along_best_axis_1e-16_ohm_m2": 30.4, "resistivity_times_mean_free_path_along_worst_axis_1e-16_ohm_m2": 70.7}, "ground_state": {"method": "r²SCAN", "program": "our DFT code", "energy_above_hull_meV_per_atom": 7, "magnetic_order_without_4f_moments": "antiferromagnetic", "kind_of_order_is_decided_in_this_method": false}, "notes_on_the_results": {"notes": ["The plasma frequency is 1.85 eV along b, 1.77 at 4° from a and 1.21 at 4° from the normal to the ab plane, with a root mean square of 1.63. On their own k-mesh, these sums have 0.58 states per eV and atom at the Fermi level.", "The resistivity times λ is 30.4 × 10⁻¹⁶ Ω m² along b, 32.6 at 5° from a and 70.7 at 5° from the normal to the ab plane, with a harmonic mean of 38.6.", "The remaining notes are on the crystal's structure and ground state.", "The magnetic order is undecided, since the lowest states are too close to rank with confidence."]}, "run_times": {"this_property": ["Our DFT code, r²SCAN single point with band energies, 17 runs (20 atoms, 256 k-points, spin-polarised): from 71 s (bands at 64 k-points) to 3.1 min (bands at 447 k-points) on 16 vCPUs (AMD EPYC), summing to 40 min.", "BoltzTraP2, band interpolation and Boltzmann transport, 5 runs (20 atoms): from 4 s (20 bands, 64 irreducible k-points) to 60 s (22 bands, 3,128 irreducible k-points) on 4 vCPUs (AMD EPYC), summing to 84 s.", "Together these used 11 vCPU-hours."]}}